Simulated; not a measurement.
{"formula": "Mn4Zn5", "space_group": "I4/mmm", "property": "magnetocrystalline anisotropy and orbital moments", "method": {"name": "r²SCAN with spin–orbit coupling, in the projected form, by second variation, summed by tetrahedra, without the spins' canting", "program": "dft", "known_error": "On 20 ferromagnetic metals in our tests, given their measured structures and orders, it had the measured easy direction for 16 and the anisotropy constant within a factor of two for 10, but another order can reverse its sign. r²SCAN has no unique form for spins that can tilt. On 60 random magnets with small cells, in the DFT code but with smearing, older PAW data and coarser k-meshes, the spin–orbit part in its multicollinear form, which we trust less, differed from the projected form's by a median of 21%, and had the other sign for 6."}, "notes": ["In the calculated order, spins are opposed in all of the Mn–Mn pairs at 2.73 Å and in none at 2.75 Å. The real crystal's pattern can be another.", "The anisotropy is for 0 K, and includes the dipolar energy. We haven't tested the orbital moments against measurements.", "The remaining notes are on the crystal's structure and ground state.", "r²SCAN can give a metal moments that are too large, or that the real one lacks, and can choose the wrong order.", "r²SCAN's large moments on Mn made several metals' volumes over 5% too large in our tests."], "structure": {"cell": {"a": 8.143, "c": 3.826}, "sites": [["Mn", "8i", 0.331, 0, 0], ["Zn", "2a", 0, 0, 0], ["Zn", "8h", 0.3348, 0.3348, 0]], "relaxed_in": "r²SCAN", "starting_structure": "a calculated one from the Alexandria database"}, "values": {"anisotropy_constant_MJ_per_m3": -0.29, "anisotropy_energy_meV_per_magnetic_atom": -0.058, "easy_plane_at_right_angles_to": "c", "direction_is_clear_of_the_k_point_error": true, "orbital_moments_μB": {"spins along c": {"Mn": 0.008}, "spins along a": {"Mn": 0.008}}}, "ground_state": {"method": "r²SCAN", "program": "dft", "energy_above_hull_meV_per_atom": 20, "magnetic_order": "antiferromagnetic"}, "notes_on_the_results": {"notes": ["Spin–orbit coupling is added to the collinear state by second variation. In r²SCAN the spin moments within atomic spheres are Mn ±3.75 μB.", "The spins lie in the plane at right angles to c. Along c they cost 0.058 meV per magnetic atom more, so K = −0.294 MJ/m³, to within about 0.008 from the k-points and how they are summed.", "In meV per magnetic atom, the energy along a less that along c is made of −0.013 from spin–orbit coupling in second variation with smearing, −0.003 from removing the smearing and −0.042 from the dipolar fields between the atoms (without a sample's shape). Half the change in each element's spin–orbit energy is Mn −0.011, Zn −0.002. That splits what two elements cause together equally between them, and would add up to the first part if second order were exact.", "Orbital moments are means over a site's atoms, projected on orthogonalised (Löwdin) atomic orbitals, in second variation, and positive where parallel to the atom's spin.", "The dipolar part is summed over the spin density of the run without spin–orbit coupling. It leaves out each atom's field on itself, taking an atom to be all the points that lie nearest to it. With touching spheres as the atoms, it would be −0.043 meV per magnetic atom, in place of −0.042.", "In its projected form, r²SCAN sees the spin density only along the direction that is being tested, so a tilt of the spins away from that direction has no exchange field. Symmetry lets the spins cant when they lie along some of these directions. The projected form leaves out the energy of that canting, which can exceed the whole anisotropy, and reverse its sign.", "The finest k-mesh has 2,880 points. The directions' energies are summed on it by tetrahedra, which have no smearing but converge more slowly with the k-mesh. The density, the spin and orbital moments and the elements' shares have a Gaussian smearing of 0.1 eV. The PAW data and the cutoff, of 528 eV, are the defaults of the DFT code."]}, "run_times": {"this_property": ["r²SCAN single point (9 atoms, 360 k-points, spin-polarised): 32 s on 4 vCPUs (Intel Xeon).", "NumPy and SciPy, dipolar sum over the spin density: 6 s on 4 vCPUs (Intel Xeon).", "r²SCAN single point with force-theorem magnetic anisotropy, continued from the converged state (9 atoms, 360 k-points, 2,880-point k-mesh for the non-self-consistent bands, spin-polarised): 4.7 min on 4 vCPUs (Intel Xeon).", "Together these used 21 vCPU-minutes."]}}